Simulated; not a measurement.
{"formula": "GaAl3Sb4", "space_group": "P-43m", "property": "quasiparticle band gap", "method": {"name": "G₀W₀ from r²SCAN, without phonons or spin–orbit coupling, but for the values that name the coupling", "program": "dft", "known_error": "In our tests on 16 semiconductors with heavy atoms, none an oxide, G₀W₀ from r²SCAN missed the measured band gap by 0.2 eV on average without spin–orbit coupling, and by 0.13 with it."}, "notes": ["For the gap with spin–orbit coupling, each band edge is moved as the coupling moves it in r²SCAN.", "The DFT code gives the quasiparticle levels, and our own scripts extrapolate them in plane waves and k-points and interpolate them onto a denser mesh of k-points."], "values": {"band_gap_eV": 1.28, "gap_type": "indirect", "valence_top_at": "Γ", "conduction_bottom_at": "R", "least_direct_gap_eV": 1.52, "least_direct_gap_at": "Γ", "numerical_error_eV": 0.06, "quasiparticle_weight_at_valence_top": 0.78, "quasiparticle_weight_at_conduction_bottom": 0.78, "gap_between_the_same_states_in_r²SCAN_eV": 0.79, "gap_between_the_same_states_with_bare_exchange_eV": 5.4, "band_gap_with_spin_orbit_eV": 1.08, "least_direct_gap_with_spin_orbit_eV": 1.31}, "structure": {"cell": {"a": 6.146}, "sites": [["Ga", "1a", 0, 0, 0], ["Al", "3c", 0, 0.5, 0.5], ["Sb", "4e", 0.2494, 0.2494, 0.2494]], "relaxed_in": "r²SCAN+rVV10", "starting_structure": "an ordered model of a disordered alloy, made by putting other elements into a structure from the Materials Project or the Crystallography Open Database and relaxing it with the learned potential PET-OMat"}, "ground_state": {"method": "r²SCAN+rVV10", "program": "dft", "energy_above_hull_meV_per_atom": 2, "band_gap_eV": 0.77, "band_gap_with_spin_orbit_eV": 0.56, "magnetic_order": "none"}, "notes_on_the_results": {"notes": ["G₀W₀ starts from r²SCAN without rVV10, whose gap on this structure is 0.79 eV.", "On 54 k-points, with the screening and the empty bands cut off at 100 eV, G₀W₀'s gap is an unconverged 1.27 eV. Extrapolating the mesh, from 32 and 54 points, changes that by +0.03 eV. Extrapolating the basis, by runs with harder PAW files and cutoffs of up to 260 eV on a coarser mesh, and by a remainder that is fitted to higher cutoffs in small cells, changes it by −0.02 eV. The numerical error is about ±0.06 eV, mostly from the basis."]}, "run_times": {"this_property": ["G₀W₀@r²SCAN quasiparticle energies with their ground state, 5 runs (8 atoms): from 10 s (2 k-points, 568 bands, 100 eV screening cutoff) to 1.9 min (54 k-points, 568 bands, 100 eV screening cutoff) on 4 vCPUs (Intel Xeon), summing to 3.7 min.", "G₀W₀@r²SCAN quasiparticle energies with their ground state (8 atoms, 2 k-points, 2,279 bands, 260 eV screening cutoff): 30 s on 16 vCPUs (AMD EPYC).", "r²SCAN+rVV10 single point with band energies (8 atoms, 5×5×5 k-mesh, bands at 8 k-points): 12 s on 4 vCPUs (Intel Xeon).", "r²SCAN single point, 2 runs (8 atoms): 5 s (54 k-points) and 8 s (256 k-points) on 4 vCPUs (AMD EPYC).", "r²SCAN single point with band energies, 2 runs (8 atoms, 5×5×5 k-mesh): 6 s (bands at 4 k-points) and 11 s (bands at 36 k-points) on 4 vCPUs (AMD EPYC).", "r²SCAN+SOC single point with band energies (8 atoms, 54 k-points, with a search for the band edges over many further k-points): 8 s on 16 vCPUs (AMD EPYC).", "Together these used 28 vCPU-minutes."]}}